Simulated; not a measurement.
{"formula": "PtAu2Ga6", "space_group": "Immm", "property": "Mössbauer parameters", "of": {"nucleus": "197Au"}, "method": {"name": "r²SCAN", "program": "dft", "known_error": "Those of linear gold(I) were 11 to 38% too small, and those of square-planar gold(III) up to 1.9 mm/s off, most of all where the measured one is near zero."}, "notes": ["Spin–orbit coupling is left out, which can move the gradients at and beside Pt and Au. In our tests it moved some heavy elements' by next to nothing, and Bi's in Bi₂Se₃ by over half.", "Where the asymmetry is near 1, the signs and Vzz's axis say little.", "The line was fitted to shifts from −1.47 to +2.45 mm/s, so one outside that range may be further off."], "values": {"sites": {"Au": {"isomer_shift_mm_per_s": null, "quadrupole_splitting_mm_per_s": -0.12, "Vzz_1e21_V_per_m2": -0.98, "asymmetry": 0.87, "Vzz_axis": "along b"}}}, "structure": {"cell": {"a": 4.266, "b": 6.052, "c": 12.805}, "sites": [["Pt", "2a", 0, 0, 0], ["Au", "4i", 0, 0, 0.3337], ["Ga", "4h", 0, 0.2603, 0.5], ["Ga", "8l", 0, 0.245, 0.1629]], "relaxed_in": "r²SCAN", "starting_structure": "a guess, made by putting other elements into another crystal's structure, and relaxing or resizing it with learned potentials"}, "ground_state": {"method": "r²SCAN", "program": "dft", "energy_above_hull_meV_per_atom": 0, "magnetic_order": "none"}, "notes_on_the_results": {"notes": ["The parameters are for atoms at rest. Velocities are for the γ ray of 77.3 keV. The splitting has the sign of eQVzz, for the ground level's tabulated quadrupole moment Q of +547 mb (Stone, IAEA, INDC(NDS)-0833, 2021).", "At Au the isomer shift comes out as +4.68 mm/s.", "At Au, a coarser mesh of k-points changes the quadrupole splitting by 0.02 mm/s.", "By Löwdin's projections in the DFT code, Au's d orbitals hold 9.50 electrons, and dxy + dx²−y² − (dxz + dyz)/2 − dz² is 0.00, with z along the axis of Vzz. These counts move charge from anions to cations, so they compare only between sites with like neighbours, and to about 0.03 electron. A positive imbalance makes Vzz more positive, but uneven p orbitals, which aren't counted, often outweigh it.", "The isomer shift is against a source in Pt, from the density at the nucleus by a straight line that is fitted to the measured shifts of 12 sites. It misses those by nearly a fifth of their range, so the shift isn't given as a value."]}, "run_times": {"this_property": ["r²SCAN single point with electric field gradients (9 atoms, 2,560 k-points): 94 s on 4 vCPUs (Intel Xeon).", "r²SCAN single point with electric field gradients on a coarser k-mesh as a check (9 atoms, 1,125 k-points): 58 s on 4 vCPUs (Intel Xeon).", "r²SCAN single point (9 atoms, 540 k-points): 57 s on 4 vCPUs (AMD EPYC).", "Together these used 14 vCPU-minutes."]}}